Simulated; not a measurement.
{"material": "Cu(001) on LiGaO₂(010) (β-NaFeO₂ structure)", "family": "metal films on oxides and halides", "design": {"metal": "Cu(001)", "substrate": "LiGaO2(010)"}, "interface": "Cu(001) on LiGaO₂(010) (β-NaFeO₂ structure)", "metal_structure": "fcc", "model": "A clean film on a clean face, at 0 K. It is strained to a common cell with at least six of its atoms to a layer, and never to a smaller one or a multiple of that, even where the two lattices match, so it usually meets the face at many different sites. The work of adhesion is the work to part them, or twice the metal's surface energy if that is less. The contact angle follows from it by the Young–Dupré equation.", "method": "r²SCAN+rVV10 with PAW at 450 eV, in the DFT code. The learned potential PET-MAD searched for the face's reconstruction and the film's placing, and DFT relaxed the lowest that it found, with the ceramic's lower half held and the film's outer layers rigid. There is no dipole correction. Each material's crystal and surface energy, and an insulator's band edges, were calculated once beforehand, and aren't among this design's timed runs.", "check_against_measurements": {"summary": "The work of adhesion was compared with published wetting, mostly read at second hand (Harding 1970, Ogino 1973, Li 1992, Gladkikh 2015, and others). Nearly all is of liquid drops, whose works were divided by 0.78, the median ratio of the liquids' measured tensions to the calculated surface energies. On 46 pairs, changes were 0.73 J/m² off, against 0.84 for predicting none, but changes of substrate alone were no better than predicting none, and Fe, Co and Ni on silica came out about 1 J/m² too low. So the least change is supported only for a change of metal. A single contact angle, fitted to all pairs, does better, at 0.60. Pairs that reacted in the laboratory were left out, though some are allowed here, such as Ti on MgO. The angle was not scored, and the height and the barrier are unchecked. Three pairs that were found later, on Y₂O₃ and BaTiO₃, were missed by 0.4 to 0.6 J/m², and leave those figures nearly as they are. Only 16 of the listed crystals were compared, so the rest are unchecked, as are films of Sb, Bi and compounds.", "properties": {"work of adhesion": {"bar": "missed, with an error in a change of 0.73 J/m² where at most 0.45 was allowed, and 73% of signs right where 80% were needed", "least_change_taken_as_resolved": "0.8 J/m²"}}, "failed": {"a work of adhesion's change between two substrates": "an error in a change of 0.68 J/m², against a bar of 0.45 and 0.60 for predicting no change"}}, "known_limit": "The work to part is the strained film's, while the metal's surface energy is the unstrained one. The contact angle, the cap on the work of adhesion and any interface energy therefore mix the two, and may be biased where the strain changes the film's area by over 5%, as it does in this cell. The size of that bias wasn't calculated.", "work_of_adhesion_J_per_m2": 1.35, "work_to_part_J_per_m2": 1.35, "work_to_part_before_sides_relax_J_per_m2": 2.07, "work_to_part_by_PET_MAD_J_per_m2": 1.07, "given_back_as_sides_relax_J_per_m2": {"film": 0.17, "ceramic": 0.56}, "contact_angle_degrees": 109, "metal_surface_energy_J_per_m2": 2.02, "ceramic_surface_energy_mean_of_both_faces_J_per_m2": 1.57, "first_layer_above_highest_ceramic_atom_angstrom": 1.83, "first_layer_to_nearest_ceramic_atom": {"Cu–O": {"least_angstrom": 2.0, "mean_angstrom": 2.54, "film_atoms": 9, "film_atoms_near_the_least": 5, "near_means_within_angstrom": 0.35}, "Cu–Ga": {"least_angstrom": 2.39, "mean_angstrom": 2.91, "film_atoms": 9, "film_atoms_near_the_least": 4, "near_means_within_angstrom": 0.35}, "Cu–Li": {"least_angstrom": 2.58, "mean_angstrom": 3.12, "film_atoms": 9, "film_atoms_near_the_least": 4, "near_means_within_angstrom": 0.35}}, "in_the_top_angstrom_of_a_cell_of_the_bare_face": "2 O, 1 Li and 1 Ga", "area_angstrom2": 53.6, "film_principal_strains": [0.0059, -0.0665], "angle_as_laid_between_film_shortest_in_plane_bond_and_face_shortest_repeat_degrees": 47.1, "k_mesh": [4, 4, 1], "electron_barrier_with_HSE06_edges_eV": 1.68, "ceramic_HSE06_gap_on_its_mesh_eV": 5.12, "barrier_range_over_the_middle_atoms_eV": 0.18, "barrier_definition": "The bulk's HSE06 conduction edge, lined up on the electrostatic potential at the slab's middle atoms, less the slab's r²SCAN+rVV10 Fermi level. The range is the span of those atoms' line-ups. That span is between single sites of a thin, relaxed slab, and isn't the mean's error. In 173 test designs the innermost atoms alone moved the mean by at most about 0.25 eV.", "bulk_HSE06_and_r2SCAN_edges_seconds_on_16_CPUs": 58, "crystals": ["LiGaO₂ is indexed in Pna21, with a = 5.373 Å, b = 6.331 Å, c = 4.986 Å, as DFT relaxed it. It started from the Crystallography Open Database's entry 1526802, which PET-MAD relaxed first."], "structure_relaxed_by_PET_MAD": {"cell_angstrom": [[4.986, 5.373, 0.0], [-4.986, 5.373, 0.0], [0.0, 0.0, 29.8]], "elements": ["O", "O", "Ga", "Ga", "Li", "Li", "O", "O", "O", "O", "Li", "Li", "Ga", "Ga", "O", "O", "O", "O", "Ga", "Ga", "Li", "Li", "O", "O", "O", "O", "Li", "Li", "Ga", "Ga", "O", "O", "O", "O", "Ga", "Ga", "Li", "Li", "O", "O", "O", "O", "Li", "Li", "Ga", "Ga", "O", "O", "O", "O", "Ga", "Ga", "Li", "Li", "O", "O", "O", "O", "Li", "Li", "Ga", "Ga", "O", "O", "Cu", "Cu", "Cu", "Cu", "Cu", "Cu", "Cu", "Cu", "Cu", "Cu", "Cu", "Cu", "Cu", "Cu", "Cu", "Cu", "Cu", "Cu", "Cu", "Cu", "Cu", "Cu", "Cu", "Cu", "Cu", "Cu", "Cu", "Cu", "Cu", "Cu", "Cu", "Cu", "Cu", "Cu", "Cu", "Cu"], "positions_angstrom": [[0.648, 4.988, 5.5], [-4.338, 4.988, 5.5], [-0.056, 3.453, 5.855], [-0.056, 8.826, 5.855], [2.472, 4.929, 5.558], [-2.515, 4.929, 5.558], [-1.803, 8.482, 5.654], [-1.803, 3.11, 5.654], [0.677, 2.325, 7.083], [0.677, 7.698, 7.083], [0.06, 0.525, 7.061], [0.06, 5.898, 7.061], [-2.461, 7.609, 7.132], [2.525, 7.609, 7.132], [-1.905, 5.863, 7.204], [3.082, 5.863, 7.204], [-1.908, 8.547, 8.642], [-1.908, 3.174, 8.642], [2.52, 4.931, 8.702], [-2.466, 4.931, 8.702], [0.051, 3.132, 8.771], [0.051, 8.505, 8.771], [0.669, 5.002, 8.779], [-4.318, 5.002, 8.779], [-1.822, 5.753, 10.229], [3.165, 5.753, 10.229], [-2.443, 7.621, 10.294], [2.543, 7.621, 10.294], [0.029, 0.447, 10.305], [0.029, 5.82, 10.305], [0.58, 2.203, 10.372], [0.58, 7.576, 10.372], [0.575, 4.896, 11.824], [-4.416, 4.895, 11.825], [0.037, 3.133, 11.882], [0.038, 8.504, 11.884], [2.545, 4.935, 11.875], [-2.445, 4.93, 11.874], [-1.816, 8.437, 11.944], [-1.816, 3.072, 11.966], [0.67, 2.31, 13.418], [0.672, 7.687, 13.425], [0.05, 0.436, 13.489], [0.047, 5.81, 13.486], [-2.466, 7.6, 13.443], [2.522, 7.623, 13.474], [-1.927, 5.84, 13.556], [3.067, 5.866, 13.563], [-1.881, 8.553, 14.927], [-1.928, 3.164, 15.012], [2.53, 4.913, 15.044], [-2.472, 4.922, 15.065], [0.038, 3.108, 15.146], [0.055, 8.477, 15.144], [0.68, 4.984, 15.2], [-4.317, 4.963, 15.206], [-1.813, 5.865, 16.524], [3.196, 5.708, 16.586], [-2.498, 7.611, 16.38], [2.49, 7.521, 16.506], [0.106, 0.417, 16.761], [0.038, 5.747, 16.748], [0.642, 2.196, 16.755], [0.587, 7.529, 16.914], [0.962, 10.198, 18.863], [2.785, 8.549, 18.966], [-0.612, 12.065, 18.958], [-0.508, 8.311, 18.494], [1.237, 6.625, 18.793], [-2.151, 10.164, 18.508], [2.857, 11.682, 18.653], [4.668, 10.074, 18.894], [1.221, 13.628, 18.541], [1.181, 11.983, 20.628], [2.797, 10.203, 20.68], [4.543, 8.42, 20.689], [-0.645, 10.204, 20.636], [1.031, 8.429, 20.642], [2.756, 6.687, 20.691], [-2.103, 8.305, 20.402], [-0.476, 6.538, 20.616], [1.327, 4.763, 20.592], [1.147, 10.196, 22.52], [2.809, 8.405, 22.52], [-0.515, 11.987, 22.52], [-0.515, 8.405, 22.52], [1.147, 6.614, 22.52], [-2.177, 10.196, 22.52], [2.809, 11.987, 22.52], [4.471, 10.196, 22.52], [1.147, 13.778, 22.52], [1.147, 11.987, 24.3], [2.809, 10.196, 24.3], [4.471, 8.405, 24.3], [-0.515, 10.196, 24.3], [1.147, 8.405, 24.3], [2.809, 6.614, 24.3], [-2.177, 8.405, 24.3], [-0.515, 6.614, 24.3], [1.147, 4.823, 24.3]]}, "structure_relaxed_by_DFT": {"cell_angstrom": [[4.986, 5.373, 0.0], [-4.986, 5.373, 0.0], [0.0, 0.0, 29.8]], "elements": ["O", "O", "Ga", "Ga", "Li", "Li", "O", "O", "O", "O", "Li", "Li", "Ga", "Ga", "O", "O", "O", "O", "Ga", "Ga", "Li", "Li", "O", "O", "O", "O", "Li", "Li", "Ga", "Ga", "O", "O", "O", "O", "Ga", "Ga", "Li", "Li", "O", "O", "O", "O", "Li", "Li", "Ga", "Ga", "O", "O", "O", "O", "Ga", "Ga", "Li", "Li", "O", "O", "O", "O", "Li", "Li", "Ga", "Ga", "O", "O", "Cu", "Cu", "Cu", "Cu", "Cu", "Cu", "Cu", "Cu", "Cu", "Cu", "Cu", "Cu", "Cu", "Cu", "Cu", "Cu", "Cu", "Cu", "Cu", "Cu", "Cu", "Cu", "Cu", "Cu", "Cu", "Cu", "Cu", "Cu", "Cu", "Cu", "Cu", "Cu", "Cu", "Cu", "Cu", "Cu"], "positions_angstrom": [[0.648, 4.988, 5.5], [-4.338, 4.988, 5.5], [-0.056, 3.453, 5.855], [-0.056, 8.826, 5.855], [2.472, 4.929, 5.558], [-2.515, 4.929, 5.558], [-1.803, 8.482, 5.654], [-1.803, 3.11, 5.654], [0.677, 2.325, 7.083], [0.677, 7.698, 7.083], [0.06, 0.525, 7.061], [0.06, 5.898, 7.061], [-2.461, 7.609, 7.132], [2.525, 7.609, 7.132], [-1.905, 5.863, 7.204], [3.082, 5.863, 7.204], [-1.908, 8.547, 8.642], [-1.908, 3.174, 8.642], [2.52, 4.931, 8.702], [-2.466, 4.931, 8.702], [0.051, 3.132, 8.771], [0.051, 8.505, 8.771], [0.669, 5.002, 8.779], [-4.318, 5.002, 8.779], [-1.822, 5.753, 10.229], [3.165, 5.753, 10.229], [-2.443, 7.621, 10.294], [2.543, 7.621, 10.294], [0.029, 0.447, 10.305], [0.029, 5.82, 10.305], [0.58, 2.203, 10.372], [0.58, 7.576, 10.372], [0.576, 4.89, 11.813], [-4.414, 4.889, 11.814], [0.028, 3.133, 11.882], [0.028, 8.504, 11.884], [2.542, 4.932, 11.877], [-2.45, 4.926, 11.874], [-1.823, 8.432, 11.929], [-1.823, 3.066, 11.948], [0.665, 2.305, 13.405], [0.666, 7.679, 13.411], [0.043, 0.428, 13.491], [0.038, 5.804, 13.485], [-2.471, 7.591, 13.433], [2.516, 7.613, 13.46], [-1.934, 5.832, 13.525], [3.063, 5.859, 13.53], [-1.881, 8.55, 14.901], [-1.927, 3.161, 14.981], [2.521, 4.91, 15.021], [-2.48, 4.918, 15.046], [0.04, 3.103, 15.138], [0.058, 8.462, 15.153], [0.672, 4.977, 15.158], [-4.322, 4.959, 15.17], [-1.821, 5.875, 16.48], [3.194, 5.712, 16.538], [-2.485, 7.617, 16.365], [2.499, 7.524, 16.486], [0.109, 0.406, 16.741], [0.03, 5.725, 16.729], [0.658, 2.194, 16.732], [0.595, 7.512, 16.875], [0.963, 10.202, 18.822], [2.768, 8.547, 18.93], [-0.603, 12.107, 18.91], [-0.466, 8.27, 18.453], [1.286, 6.581, 18.748], [-2.046, 10.152, 18.51], [2.845, 11.715, 18.636], [4.634, 10.079, 18.862], [1.233, 13.674, 18.503], [1.185, 12.006, 20.58], [2.793, 10.21, 20.637], [4.535, 8.433, 20.649], [-0.619, 10.219, 20.606], [1.039, 8.427, 20.598], [2.77, 6.691, 20.648], [-2.07, 8.306, 20.376], [-0.457, 6.536, 20.562], [1.338, 4.749, 20.53], [1.154, 10.202, 22.466], [2.816, 8.411, 22.466], [-0.508, 11.993, 22.466], [-0.508, 8.411, 22.466], [1.154, 6.62, 22.466], [-2.17, 10.202, 22.466], [2.816, 11.993, 22.466], [4.478, 10.202, 22.466], [1.154, 13.784, 22.466], [1.154, 11.993, 24.246], [2.816, 10.202, 24.246], [4.478, 8.411, 24.246], [-0.508, 10.202, 24.246], [1.154, 8.411, 24.246], [2.816, 6.62, 24.246], [-2.17, 8.411, 24.246], [-0.508, 6.62, 24.246], [1.154, 4.829, 24.246]]}, "run_times": ["search of a film's placings with PET-MAD (100 atoms): 82 s on 16 vCPUs (AMD EPYC).", "r²SCAN+rVV10 relaxation of a slab, 5 runs (36 to 100 atoms): 26 to 307 s each on 16 vCPUs (AMD EPYC, Intel Xeon).", "r²SCAN+rVV10 levels of a slab (100 atoms): 137 s on 16 vCPUs (AMD EPYC)."]}